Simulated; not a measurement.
{"material": "Fd-3m ZnGa₂O₄(100) on Fm-3m VN(100)", "what": "A dielectric film's permittivity, and the inverse capacitance of its ideal interface, calculated in r²SCAN+rVV10", "check_against_measurements": "The interface capacitance from this method failed its check against measurements, so it is only an ideal, abrupt interface's and shouldn't be taken for a real device's. On six measured capacitors it did worse than guessing, being about 60 m²/F too low for two of amorphous Al₂O₃, for which sapphire stood in, and from 7 too low to 9 too high for the others. The permittivities were far better than guessing, but also missed the bars that were set beforehand: the static one through a few crystals with soft modes, and the electronic one narrowly.", "cell": {"method": "Both lattices are from r²SCAN+rVV10 in VASP, and the electrode is strained to fit the film. This is the pair's smallest fit, whose faces needn't be those that would grow. The learned potential PET-MAD, with D3's dispersion, relaxed 32 placings and chose the endings and how the two lie. r²SCAN+rVV10 in our DFT code then relaxed the stack to 0.01 eV/Å, within any symmetry that it nearly had, and with the electrode's last 3 Å held where that potential left it. The DFT runs have no spin. It wasn't searched for unstable modes, and nothing tests whether the two would react.", "film": {"bulk_lattice_lengths_A": [8.322, 8.322, 8.322], "atoms": 77, "thickness_between_outer_atoms_A": 23.2, "plane_at_the_interface_before_relaxing": "2 O and 1 Ga"}, "electrode": {"bulk_lattice_lengths_A": [4.099, 4.099, 4.099], "atoms": 40, "thickness_between_outer_atoms_A": 8.4, "plane_at_the_interface_before_relaxing": "4 V and 4 N", "strain_in_the_plane": "+1.5% and +1.5%"}, "shortest_distance_across": "1.68 Å, from the electrode's V to the film's O"}, "with_frozen_ions": {"method": "r²SCAN+rVV10, with electrons and then holes drawn in by a charged sheet over the film. The ions are frozen.", "program": "our DFT code", "no_value": "The gate changed the filling of the film's own levels by more than our limit, which is 2% of the added carriers, with both electrons and holes. That says nothing of a real stack's leakage, since this functional's gaps are too narrow and the levels may belong to the film's cut faces."}, "bulk_crystal": {"method": "The dielectric response of the film's bulk crystal in r²SCAN+rVV10, along the film's normal, at 0 K and in a fixed cell", "program": "our DFT code", "known_error": "Against measurements, the electronic value was 5% too high on average (41 crystals). The static one was a median of 5% off (43), but up to 60% too high where a mode is soft, and over three times too high in rutile.", "pressure_at_this_lattice_GPa": -1.0, "static_permittivity": 10.5, "electronic_permittivity": 3.87}, "structure": {"about": "As relaxed above. The first 77 atoms are the film's.", "cell_in_the_plane_A": [[5.885, 0.0], [0.0, 5.885]], "symbols": "O Ga O Zn O O Ga Ga O O Zn O O Ga Ga O O Zn O O Ga Ga O O Zn O O Ga Ga O O Zn O O Ga Ga O O Zn O O Ga Ga O O Zn O O Ga Ga O O Zn O O Ga Ga O O Zn O O Ga Ga O O Zn O O Ga Ga O O Zn O Ga O V N V N V N V N V N V N V N V N V N V N V N V N V N V N V N V N V N V N V N V N", "positions_A": "4.32 0.42 39.23; 2.95 1.38 38.78; 1.58 2.45 38.86; 5.39 0.10 37.75; 2.98 4.25 36.90; 3.07 1.62 36.84; 1.49 3.02 37.05; 4.37 3.03 36.59; 5.85 1.71 36.70; 5.88 4.35 36.81; 3.01 5.84 35.77; 4.63 3.03 34.72; 1.39 3.02 34.89; 0.12 4.48 34.73; 0.11 1.55 34.74; 1.42 5.95 34.65; 4.65 5.94 34.65; 2.95 3.01 33.69; 0.09 1.40 32.76; 0.10 4.62 32.74; 4.50 0.06 32.67; 1.55 0.07 32.65; 3.02 4.62 32.57; 3.02 1.40 32.57; 0.08 3.01 31.63; 1.70 0.07 30.67; 4.36 0.07 30.69; 3.03 1.54 30.59; 3.03 4.48 30.59; 4.36 3.01 30.49; 1.69 3.01 30.49; 0.08 0.07 29.55; 3.03 4.35 28.60; 3.03 1.68 28.60; 1.56 3.01 28.52; 4.50 3.01 28.51; 0.09 1.68 28.42; 0.09 4.35 28.42; 3.03 0.07 27.48; 4.64 3.01 26.53; 1.42 3.01 26.53; 0.09 4.48 26.44; 0.09 1.54 26.44; 1.42 0.07 26.35; 4.64 0.07 26.35; 3.03 3.01 25.41; 0.09 1.40 24.46; 0.09 4.62 24.46; 4.50 0.07 24.37; 1.56 0.07 24.37; 3.03 4.62 24.28; 3.03 1.41 24.27; 0.09 3.01 23.33; 1.70 0.07 22.38; 4.36 0.07 22.38; 3.03 1.55 22.30; 3.03 4.47 22.30; 4.37 3.02 22.19; 1.69 3.02 22.19; 0.09 5.91 21.27; 3.03 4.34 20.31; 3.03 1.70 20.33; 1.55 3.02 20.20; 4.51 3.02 20.19; 5.97 1.65 20.16; 5.97 4.34 20.08; 3.02 0.09 19.30; 4.66 2.94 18.20; 1.41 2.94 18.21; 0.09 4.45 18.02; 0.10 1.44 18.24; 1.43 5.92 18.03; 4.61 5.93 18.01; 3.03 3.12 16.98; 0.09 4.35 16.12; 3.07 5.60 16.62; 2.96 1.45 16.04; 2.88 1.43 6.23; 4.36 5.85 6.00; 4.36 5.85 8.03; 2.89 1.43 8.12; 2.77 1.43 10.29; 4.35 0.01 10.11; 4.43 5.66 12.13; 3.00 1.45 12.21; 2.73 1.47 14.13; 4.43 5.85 14.17; 5.83 1.43 6.23; 1.42 5.85 6.00; 1.42 5.85 8.03; 5.83 1.43 8.12; 0.10 1.43 10.17; 1.42 5.80 10.10; 1.43 0.14 12.14; 5.74 1.44 12.13; -0.19 1.44 13.98; 1.44 -0.02 14.15; 2.88 4.38 6.23; 4.36 2.91 6.00; 4.36 2.90 8.03; 2.89 4.38 8.12; 3.02 4.38 10.16; 4.34 2.84 10.09; 4.44 3.12 12.09; 2.84 4.38 12.13; 3.12 4.39 14.04; 4.43 2.94 14.15; 5.83 4.38 6.23; 1.42 2.91 6.00; 1.42 2.90 8.03; 5.83 4.38 8.12; 5.68 4.36 10.24; 1.42 2.95 10.10; 1.43 2.76 12.14; 0.09 4.40 12.22; 6.05 4.33 14.44; 1.44 2.90 14.17"}, "notes_on_the_results": {"warnings": ["At the interface, 1 O of the film's atoms lost at least half of their bonds within it."]}, "run_times": ["structure search with the learned potential PET-MAD and D3 (117 atoms): 438 s on 16 vCPUs (AMD EPYC).", "r²SCAN+rVV10 relaxation of the stack in our DFT code (117 atoms): 696 s on 16 vCPUs (AMD EPYC).", "r²SCAN+rVV10 gating of the stack with frozen ions in our DFT code, 2 runs (117 atoms): 747 to 793 s each on 16 vCPUs (AMD EPYC).", "r²SCAN+rVV10 dielectric response of the bulk crystal in our DFT code (14 atoms): 44 s on 16 vCPUs (AMD EPYC)."]}